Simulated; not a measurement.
{"formula": "SrSe2O5", "space_group": "P-1", "property": "Seebeck coefficient against doping and temperature", "of": {"carriers": "holes"}, "method": {"name": "Boltzmann equation at a constant relaxation time, on r²SCAN's bands with spin–orbit coupling", "program": "The DFT code and BoltzTraP2 26.3.1", "known_error": "In our only tests with gaps over 1 eV in r²SCAN, on three oxides and TiCoSb, whose gaps reach 2.2 eV, it fell short of all 14 measured coefficients, typically by a third. Our checks add no k-points between the lines that a note describes, so a value can occasionally be off by several times what they show, above all where many bands cross near an edge, as in a supercell."}, "notes": ["Each mass is that of one parabolic band with as many holes and the same conductivity or Seebeck coefficient.", "The values without an axis are for grains of all orientations side by side. In so low a symmetry the axes are the conductivity's principal ones, which are found anew at each doping and temperature.", "While one sign of carrier conducts, the coefficient depends on how the relaxation time changes with energy, and not on its length. The second set of values has scattering in proportion to the density of states, which in doped crystals missed measurements by more, nearly always falling short, and sometimes had the wrong sign.", "The highest power factor is sought among the dopings of 10¹⁷ to 10²¹ per cm³ that give the coefficient the carriers' own sign, and leave the Fermi level within 0.5 eV of the gap.", "Doping only moves the Fermi level in the static crystal's bands, which is crude at 10²¹ per cm³. Phonon drag and polarons are left out, and whether the crystal can be so doped or so heated isn't calculated.", "The remaining notes are on the crystal's structure and ground state.", "The gap in r²SCAN is typically 20 to 30% too narrow, by our tests."], "caution": "Some of these results are doubtful; see the notes after them.", "values": {"net_doping_per_cm3": [1e+18, 1e+19, 1e+20, 1e+21], "seebeck_coefficient_microvolt_per_K": {"300 K": [678, 480, 282, 93], "600 K": [746, 548, 350, 155], "900 K": [781, 582, 384, 186]}, "seebeck_coefficient_with_scattering_by_density_of_states_microvolt_per_K": {"300 K": [640, 441, 244, 56], "600 K": [713, 515, 317, 124], "900 K": [754, 556, 357, 160]}, "seebeck_coefficient_by_axis_microvolt_per_K": {"best conducting": {"300 K": [676, 478, 281, 94], "600 K": [742, 543, 345, 150], "900 K": [774, 576, 377, 179]}, "second": {"300 K": [675, 477, 279, 97], "600 K": [756, 557, 360, 169], "900 K": [791, 593, 394, 197]}, "third": {"300 K": [688, 490, 291, 87], "600 K": [746, 547, 349, 153], "900 K": [784, 586, 388, 192]}}, "conductivity_over_relaxation_time_1e18_per_ohm_m_s": {"300 K": [0.004, 0.04, 0.39, 2.8], "600 K": [0.0023, 0.023, 0.23, 1.9], "900 K": [0.0016, 0.016, 0.16, 1.4]}, "conductivity_over_relaxation_time_by_axis_1e18_per_ohm_m_s": {"best conducting": {"300 K": [0.0069, 0.069, 0.67, 4.9], "600 K": [0.0039, 0.039, 0.38, 3.2], "900 K": [0.0026, 0.026, 0.26, 2.2]}, "second": {"300 K": [0.0031, 0.031, 0.3, 2.1], "600 K": [0.0018, 0.018, 0.18, 1.5], "900 K": [0.0013, 0.013, 0.13, 1.2]}, "third": {"300 K": [0.0021, 0.021, 0.21, 1.6], "600 K": [0.0012, 0.012, 0.12, 1.0], "900 K": [0.00086, 0.0086, 0.085, 0.74]}}, "fermi_level_below_the_valence_band_top_eV": {"300 K": [-0.15, -0.09, -0.03, 0.05], "600 K": [-0.36, -0.24, -0.12, 0.01], "900 K": [-0.59, -0.41, -0.23, -0.04]}, "conductivity_mass_in_electron_masses": {"300 K": [7.0, 7.0, 7.2, 9.9], "600 K": [12, 12, 12, 15], "900 K": [18, 18, 18, 20]}, "seebeck_mass_in_electron_masses": {"300 K": [4.2, 4.2, 4.1, 3.3], "600 K": [3.5, 3.5, 3.5, 3.2], "900 K": [3.1, 3.1, 3.1, 2.8]}, "highest_power_factor_over_relaxation_time_1e10_W_per_m_K2_s": {"300 K": 3.9, "600 K": 4.8, "900 K": 4.8}, "doping_at_that_power_factor_per_cm3": {"300 K": 3e+20, "600 K": 6e+20, "900 K": 9e+20}, "seebeck_coefficient_at_that_power_factor_microvolt_per_K": {"300 K": 188, "600 K": 193, "900 K": 196}, "gap_of_these_bands_eV": 3.76}, "structure": {"cell": {"a": 6.932, "b": 6.993, "c": 10.909, "alpha": 85.22, "beta": 81.45, "gamma": 79.67}, "sites": [["Sr", "2i", 0.1838, 0.1081, 0.2567], ["Sr", "2i", 0.3058, 0.142, 0.6079], ["Se", "2i", 0.0826, 0.6645, 0.1211], ["Se", "2i", 0.1987, 0.6607, 0.4589], ["Se", "2i", 0.3743, 0.2306, 0.9331], ["Se", "2i", 0.3822, 0.6654, 0.714], ["O", "2i", 0.0321, 0.2754, 0.4726], ["O", "2i", 0.038, 0.7887, 0.2513], ["O", "2i", 0.1629, 0.402, 0.877], ["O", "2i", 0.1852, 0.8385, 0.7339], ["O", "2i", 0.1973, 0.4472, 0.1645], ["O", "2i", 0.2598, 0.0683, 0.0199], ["O", "2i", 0.2928, 0.8673, 0.4459], ["O", "2i", 0.3163, 0.528, 0.5956], ["O", "2i", 0.4495, 0.212, 0.3691], ["O", "2i", 0.4696, 0.1297, 0.7991]], "relaxed_in": "r²SCAN", "starting_structure": "a calculated one from the Materials Project"}, "ground_state": {"method": "r²SCAN", "program": "dft", "energy_above_hull_meV_per_atom": 0, "magnetic_order": "none"}, "notes_on_the_results": {"notes": ["The holes are so heavy that they may hop rather than move in bands, which the calculation assumes.", "The bands have a gap of 3.76 eV, against a gap of 3.77 eV without spin–orbit coupling.", "Within 0.3 eV of their top, the valence bands have maxima at the zone-boundary point k = (0, 0.5, 0.5) (one valley), at the zone-boundary point k = (0, 0.5, 0) (one valley, 0.11 eV lower), at a point near k = (0.25, 0.45, 0.14) (2 valleys, 0.19 eV lower) and at Γ (one valley, 0.29 eV lower). Here k is in the reciprocal axes of the conventional cell. Valleys with a barrier of under 15 meV between them count as one. Where two bands cross, the interpolation can make the crossing look like a valley.", "The sums count the calculated bands' states within 1.2 eV of the band edges, with BoltzTraP2's limit on the Fermi function's argument (fd._FD_XMAX) set to 60. For the second set, our script finds the mean squared velocity at each energy in bins of 0.005 meV, on up to eight randomly shifted k-meshes.", "BoltzTraP2 interpolated the bands from 333 k-points that symmetry leaves distinct, and misses further points near the edges by about 1 meV. The crystal's lattice planes lie up to 10.8 Å apart, so each k-point near a band edge was put on a line of 12 across the zone, at right angles to those planes. As a check, the sums were repeated with lines of half as many, and with a Fourier series that is smoother from one line to the next, each time with other random shifts. That changes the given tables of Seebeck coefficients and conductivities by 3% or less, with a coefficient's size taken as at least 86 μV/K and at most 500."]}, "run_times": {"this_property": ["r²SCAN+SOC single point with band energies, 2 runs (32 atoms, 24 k-points): 74 s (bands at 46 k-points) and 1.7 min (bands at 76 k-points) on 16 vCPUs (AMD EPYC).", "r²SCAN+SOC single point with band energies, 2 runs (32 atoms, 24 k-points): 2.3 min (bands at 126 k-points) and 5.4 min (bands at 127 k-points) on 16 vCPUs (Intel Xeon).", "BoltzTraP2, band interpolation and Boltzmann transport, 3 runs (32 atoms, 21 bands): from 19 s to 29 s (both of those: 333 irreducible k-points) on 4 vCPUs (Intel Xeon), summing to 69 s.", "BoltzTraP2, band interpolation and search for valleys (32 atoms, 21 bands, 86 irreducible k-points): 2 s on 4 vCPUs (AMD EPYC).", "Together these used 2.9 vCPU-hours."]}}